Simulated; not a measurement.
{"formula": "LiY2CrO6", "space_group": "P2_1/c", "property": "magnetic ground state among collinear orders", "method": {"name": "r²SCAN+U (U = 1 eV on Cr)", "program": "dft", "known_error": "On oxides and halides with a U in our tests, it told rightly whether a magnet has a net moment or is an antiferromagnet in 158 of 184, missed measured ordered moments by 0.3 μB on average, and gave an order to 10 of 11 that really have none. Its competing phases and elements may have used any of our builds. Put on one zero, their energies agreed within 0.13 meV per atom in nine of ten, but about one magnetic run in fifty ended in another state."}, "notes": ["The moments are spins alone, and a site's is that within a sphere whose radius is about 0.4 of its atom's shortest bond.", "A label such as O2 counts that element's sites, in the structure's order."], "caution": "Some of these results are doubtful; see the notes after them.", "values": {"magnetic_order": "ferromagnetic", "kind_of_order_is_decided_in_this_method": true, "net_moment_μB_per_formula_unit": 1.0, "magnetisation_T": 0.11, "site_moments_μB": {"Cr": 0.95, "O2": -0.06}, "list_of_orders": [{"order": "parallel spins", "energy_meV_per_magnetic_atom": 0}, {"order": "spins opposed in half of the Cr–Cr pairs at 5.18 Å, 1/4 at 5.27 Å and half at 5.56 Å", "energy_meV_per_magnetic_atom": 3.3}, {"order": "spins opposed in all of the Cr–Cr pairs at 5.18 Å, all at 5.27 Å and none at 5.56 Å", "energy_meV_per_magnetic_atom": 3.4}, {"order": "spins opposed in none of the Cr–Cr pairs at 5.18 Å, half at 5.27 Å and none at 5.56 Å", "energy_meV_per_magnetic_atom": 4.5}]}, "structure": {"cell": {"a": 5.185, "b": 5.562, "c": 8.951, "beta": 124.18}, "sites": [["Li", "2a", 0, 0, 0], ["Y", "4e", 0.2272, 0.0788, 0.7454], ["Cr", "2d", 0.5, 0, 0.5], ["O", "4e", 0.1511, 0.1787, 0.4494], ["O", "4e", 0.2807, 0.7182, 0.4456], ["O", "4e", 0.3616, 0.0339, 0.2571]], "relaxed_in": "r²SCAN+U (U = 1 eV on Cr)", "starting_structure": "a guess, made by putting other elements into a known structure and scaling its cell"}, "ground_state": {"method": "r²SCAN+U", "program": "dft", "energy_above_hull_meV_per_atom": 72}, "notes_on_the_results": {"notes": ["By their coarse meshes of k-points, the list's energies can be several meV off.", "This is the lowest state found from 12 collinear starts. The list's distances and energies, per Cr, are from rougher runs with fewer k-points, on the structure relaxed from parallel spins. With the full k-points, and relaxed only where that promised a gain, the best other state (spins opposed in all of the pairs at 5.18 Å, all at 5.27 Å and none at 5.56 Å) lies 3.4 meV per Cr higher. The list leaves out further states, from +5.0 up.", "The electrons with a U may settle in several states, and this is the lowest that a search found in this cell.", "In our tests on oxides of tetravalent or pentavalent Cr, so narrow a gap in r²SCAN with a U was typically a quarter of HSE06's. So it may be several times too narrow, though the only one that we could set against measurement was too wide."]}}